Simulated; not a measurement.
{"formula": "Sc2Mn2Sn2C", "space_group": "C2/m", "property": "magnetic ground state among collinear orders", "method": {"name": "r²SCAN", "program": "dft", "known_error": "On metals of V to Ni other than oxides and halides in our tests, it told rightly whether a magnet has a net moment or is an antiferromagnet in 82 of 96, made strong magnets' net moments 14% too large on average, and gave moments to 13 of 22 that have no magnetic order. Its competing phases and elements may have used any of our builds. Put on one zero, their energies agreed within 0.13 meV per atom in nine of ten, but about one magnetic run in fifty ended in another state."}, "notes": ["The moments are spins alone, and a site's is that within a sphere whose radius is about 0.4 of its atom's shortest bond.", "The values with spin–orbit coupling rest on a further run, with no atom moved and the spins started along c. All the others leave it out.", "Plain r²SCAN's moments in the antiferromagnetic metals that we tested were about right where the measured ones are large, but 1 to 2 μB too high where those are about 2 μB or less. Plain r²SCAN also gives moments, small or large, to many metals that have no magnetic order."], "caution": "Some of these results are doubtful; see the notes after them.", "structure": {"cell": {"a": 11.48, "b": 3.342, "c": 7.379, "beta": 118.06}, "sites": [["Sc", "4i", 0.4606, 0, 0.7633], ["Mn", "4i", 0.1816, 0, 0.0504], ["Sn", "4i", 0.1545, 0, 0.6403], ["C", "2a", 0, 0, 0]], "relaxed_in": "r²SCAN", "starting_structure": "a calculated one from the Alexandria database"}, "values": {"magnetic_order": "antiferromagnetic", "kind_of_order_is_decided_in_this_method": true, "net_moment_μB_per_formula_unit": 0.0, "site_moments_μB": {"Mn": [2.89, -2.89]}, "with_spin_orbit": {"sizes_of_spin_moments_μB": {"Mn": 2.88}}, "without_it_on_the_same_k_points": {"sizes_of_spin_moments_μB": {"Mn": 2.89}}, "list_of_orders": [{"order": "the ground state's order (spins opposed in all of the Mn–Mn pairs at 2.63 Å, all at 3.88 Å and none at 6.28 Å)", "energy_meV_per_magnetic_atom": -277}, {"order": "spins opposed in all of the Mn–Mn pairs at 2.63 Å, all at 3.88 Å and all at 6.28 Å", "energy_meV_per_magnetic_atom": -221}, {"order": "spins opposed in all of the Mn–Mn pairs at 2.63 Å, none at 3.88 Å and all at 6.28 Å", "energy_meV_per_magnetic_atom": -170}, {"order": "spins opposed in half of the Mn–Mn pairs at 2.63 Å, all at 3.88 Å and half at 6.28 Å", "energy_meV_per_magnetic_atom": -153}, {"order": "parallel spins", "energy_meV_per_magnetic_atom": 0}]}, "ground_state": {"method": "r²SCAN", "program": "dft", "energy_above_hull_meV_per_atom": 38}, "notes_on_the_results": {"notes": ["By their coarse meshes of k-points, the list's energies can be several meV off.", "Spins are opposed in all of the Mn–Mn pairs at 2.63 Å and in none at 3.34 Å.", "This is the lowest state found from 26 collinear starts. The list's distances and energies, per Mn, are from rougher runs with fewer k-points, on one structure close to the final one. With the two compared states relaxed and with the full k-points, this state lies 215 meV per Mn below parallel spins. The list leaves out further states, from −142 up."]}}